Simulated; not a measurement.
{"material": "amorphous SiO₂/largely crystalline HfO₂ with an oxide layer of 50% Ho and 50% Tl", "family": "dipole layers between amorphous silica and largely crystalline hafnia", "design": {"dopant": "Ho", "codopant": "Tl", "share": 50}, "added_cations_1e14_per_cm2": {"Ho": 3.63, "Tl": 3.63}, "method": "Learned potentials made this structure. NEP89 quenched the two films, and PET-MAD relaxed them, and then, with every mass set to 25 u, melted the middle of the stack at 5000 K, held it at 3200 K for 4.5 ps, cooled it to 1400 K in 9 ps and then to 100 K, and relaxed it. r²SCAN in our DFT code at 500 eV (PAW, Γ point, dipole correction) then relaxed it for up to 12 steps, towards 0.12 eV/Å. Atoms tagged 0 stayed where the potentials put them, and those tagged 2 moved as one body. The undoped stacks' and crystalline oxides' values were calculated beforehand in our DFT code, with the same PAW files. A threshold shift is the vacuum step of a blank, which is the same stack with a layer of HfO₂, less this stack's. The learned potential is poor for open 4f shells, so it melted Y in place of Ho, and only the DFT relaxation tells the two apart. There Ho is trivalent, with its 4f electrons held in the core, so their levels are left out of the gap.", "check_against_measurements": "This method missed its check: for six elements, differences between mean shifts were 0.32 V off, where 0.25 was allowed and predicting no change gives 0.44. That supports a large change's direction, and not its size. The other quantities are unchecked. No measured shift was compared for Ho. No measured shift was compared for Tl.", "limits": "There is no silicon channel, gate metal or fixed charge, and the layer was put at the interface by hand. The potentials have no explicit long-range electrostatics. PET-MAD's energies favour large dipoles more than r²SCAN's do, so it probably exaggerates differences between layers. The slab's free faces can set its gap. The melt's height is fixed by an assumed volume for each oxide, which the added thickness mostly repeats.", "note": "This is one small glass. Its step scatters from glass to glass by 0.6 to 1.2 V, depending on the layer, so only the mean of many is a prediction. A state's shares are as our DFT code divides it among the atoms, and another division would give other shares.", "caution": "Some of these results are doubtful; see the notes after them.", "zero_of_the_shifts": "The blank only adds HfO₂ to HfO₂, which should shift nothing, yet its vacuum step lies 0.26 ± 0.05 V from that of the stack with no layer, for an unknown cause. So the zero of these shifts is unsure by about that much, and those from the blank were mostly more negative than the measured ones.", "threshold_shift_of_all_cells_V": {"mean": -0.807, "standard_error": 0.076, "cells": 126, "mean_from_the_stack_with_no_layer": -0.536}, "r2SCAN": {"vacuum_step_hafnia_less_silica_eV": -1.829, "slab_gap_eV": 2.259, "highest_filled_state_shares": {"O": 0.94, "Si": 0.06, "Hf": 0.0, "Tl": 0.0, "Ho": 0.0}, "lowest_empty_state_shares": {"O": 0.36, "Si": 0.01, "Hf": 0.09, "Tl": 0.48, "Ho": 0.05}, "threshold_shift_V": 0.006, "largest_force_left_eV_per_angstrom": 0.111, "dopants": {"Ho": {"effective_coordination_number": 5.08, "oxygen_bond_angstrom": 2.233, "share_of_its_oxygens_on_Si": 0.5, "share_of_its_oxygens_on_Hf": 0.5}, "Tl": {"effective_coordination_number": 4.18, "oxygen_bond_angstrom": 2.718, "share_of_its_oxygens_on_Si": 0.62, "share_of_its_oxygens_on_Hf": 0.38}}, "Si_O_Si_bridges": 43, "oxygens_on_one_Si": 10, "O_O_bonds": 0}, "structure_from_the_learned_potentials": {"cell_angstrom": [10.5, 10.5, 29.0], "elements": "O O Si O O O O O O Si Si Si Si O O Si O Si O O O Si Si O O Si O O Si O O O O Si O Si Si O O Si O O O O O O O O Si O O O Si O O O O Si Si Si Si O Si Si O O O O O Si O O Hf O O Hf O Hf Hf O O O Hf Hf O O Hf O Hf O Hf O O O Hf O Hf O O O O O Hf O O O O O O O O O O O O O O O O Hf O O Hf Hf O O O Hf O O Hf Hf O O O Hf O O Hf Hf O Hf Hf Hf Tl O O Tl O O Tl Ho Ho Tl O Ho O O Ho O", "tags": "1100100101001000111011101110101010011110011010010110010101100001001110102121212121212111222222121111122122221112111121111112112222112222122121221111111111111111", "positions_angstrom": [[10.03, 7.233, 11.466], [4.449, 8.325, 9.884], [0.344, 5.976, 6.133], [9.718, 9.804, 5.321], [4.794, 2.809, 10.499], [4.152, 6.838, 7.82], [7.251, 0.693, 5.206], [8.208, 5.394, 11.59], [0.529, 8.757, 7.44], [5.936, 10.401, 12.137], [0.458, 9.596, 8.812], [3.5, 6.407, 6.393], [5.202, 7.767, 11.216], [6.832, 5.11, 6.683], [0.654, 3.058, 7.864], [5.507, 4.121, 6.551], [7.07, 0.089, 9.606], [8.443, 0.034, 10.472], [8.108, 5.795, 9.03], [6.113, 8.684, 7.825], [2.722, 1.631, 9.436], [4.81, 4.103, 9.575], [7.254, 5.906, 10.368], [4.323, 5.068, 5.936], [9.232, 1.303, 11.072], [0.914, 8.144, 11.392], [2.645, 4.49, 12.554], [5.189, 3.599, 8.059], [1.762, 1.734, 8.042], [5.562, 2.706, 5.679], [6.708, 7.367, 10.73], [8.28, 10.356, 7.409], [5.836, 0.848, 13.439], [6.818, 10.139, 8.092], [4.544, 0.043, 5.289], [3.742, 1.614, 10.68], [1.692, 3.126, 12.209], [5.37, 8.879, 12.384], [9.484, 9.557, 9.697], [5.759, 1.071, 5.843], [3.595, 9.379, 7.44], [3.469, 5.006, 10.045], [6.05, 4.905, 10.188], [9.48, 6.137, 7.062], [2.81, 1.931, 12.001], [8.721, 3.647, 7.413], [3.735, 7.748, 5.431], [1.328, 8.751, 9.913], [0.486, 8.895, 5.806], [8.398, 7.219, 13.601], [0.724, 9.33, 12.459], [1.92, 6.02, 6.61], [4.563, 8.34, 8.244], [8.136, 2.193, 13.556], [1.916, 9.595, 5.361], [2.61, 1.603, 6.759], [0.292, 7.362, 5.236], [3.118, 5.7, 11.537], [6.654, 2.087, 14.284], [8.717, 0.44, 5.937], [3.476, 9.358, 5.811], [0.119, 4.393, 5.654], [10.071, 3.192, 6.648], [9.248, 6.329, 12.572], [9.642, 1.796, 5.936], [0.574, 0.648, 8.436], [2.035, 6.914, 11.543], [4.762, 0.404, 11.087], [0.625, 2.431, 13.274], [8.234, 5.179, 7.55], [7.588, 10.129, 11.892], [5.866, 0.78, 7.439], [6.708, 5.848, 22.268], [5.084, 6.01, 18.347], [4.959, 6.962, 21.977], [8.64, 8.022, 15.388], [6.707, 4.475, 23.74], [5.021, 4.33, 19.587], [1.46, 3.185, 23.368], [8.852, 7.914, 18.887], [3.21, 4.476, 23.739], [6.825, 5.652, 20.157], [8.459, 8.435, 23.364], [3.15, 1.902, 17.958], [1.462, 9.69, 21.781], [1.535, 0.375, 18.078], [6.95, 6.853, 18.4], [10.212, 2.906, 20.108], [3.208, 5.848, 22.265], [3.208, 9.725, 23.74], [10.209, 0.602, 22.264], [10.209, 4.478, 23.74], [3.209, 2.035, 23.794], [6.709, 7.285, 23.793], [1.676, 9.608, 19.586], [1.46, 4.439, 21.784], [10.23, 6.59, 18.208], [4.895, 3.34, 17.71], [10.064, 7.038, 16.27], [1.25, 2.834, 18.076], [8.436, 5.469, 18.074], [8.457, 4.44, 21.785], [8.459, 3.184, 23.367], [3.478, 6.173, 16.325], [10.209, 2.037, 23.792], [3.208, 7.284, 23.79], [4.959, 1.713, 21.977], [10.209, 7.288, 23.792], [9.171, 9.809, 14.933], [3.063, 2.425, 16.025], [1.211, 7.88, 18.708], [8.457, 9.689, 21.78], [6.707, 0.437, 20.129], [10.261, 0.052, 20.077], [6.759, 1.604, 15.798], [3.189, 0.362, 20.19], [8.458, 6.964, 21.976], [3.14, 5.633, 20.058], [10.221, 5.519, 20.079], [8.473, 4.132, 19.652], [3.564, 8.536, 18.999], [6.459, 8.556, 19.335], [10.221, 1.584, 18.569], [6.708, 0.599, 22.267], [6.676, 3.173, 19.668], [3.269, 3.116, 19.648], [10.208, 9.728, 23.733], [1.46, 8.435, 23.364], [4.958, 9.686, 21.783], [1.46, 1.716, 21.977], [8.282, 9.648, 19.66], [1.436, 4.131, 19.68], [4.96, 4.437, 21.782], [6.71, 2.035, 23.793], [6.71, 9.726, 23.739], [4.959, 8.432, 23.366], [7.005, 7.605, 16.49], [8.459, 1.716, 21.976], [3.208, 0.599, 22.268], [3.06, 6.676, 18.247], [1.458, 6.965, 21.975], [4.939, 9.888, 19.631], [10.208, 5.85, 22.268], [4.96, 3.184, 23.366], [0.798, 5.337, 9.282], [1.431, 5.399, 18.062], [4.77, 0.583, 18.044], [0.075, 4.134, 15.587], [0.735, 3.56, 10.998], [8.766, 2.864, 18.02], [4.745, 8.025, 15.27], [9.289, 3.345, 12.057], [9.777, 0.352, 13.233], [3.082, 0.611, 14.368], [4.491, 6.492, 11.952], [4.345, 4.124, 15.756], [8.588, 0.292, 18.107], [5.728, 3.422, 14.248], [6.789, 1.751, 17.879], [10.031, 5.116, 13.247]]}, "structure_after_r2SCAN": {"cell_angstrom": [10.5, 10.5, 29.0], "elements": "O O Si O O O O O O Si Si Si Si O O Si O Si O O O Si Si O O Si O O Si O O O O Si O Si Si O O Si O O O O O O O O Si O O O Si O O O O Si Si Si Si O Si Si O O O O O Si O O Hf O O Hf O Hf Hf O O O Hf Hf O O Hf O Hf O Hf O O O Hf O Hf O O O O O Hf O O O O O O O O O O O O O O O O Hf O O Hf Hf O O O Hf O O Hf Hf O O O Hf O O Hf Hf O Hf Hf Hf Tl O O Tl O O Tl Ho Ho Tl O Ho O O Ho O", "tags": "1100100101001000111011101110101010011110011010010110010101100001001110102121212121212111222222121111122122221112111121111112112222112222122121221111111111111111", "positions_angstrom": [[10.14, 7.165, 11.368], [4.483, 8.298, 9.889], [0.344, 5.976, 6.133], [9.718, 9.804, 5.321], [4.871, 2.735, 10.463], [4.152, 6.838, 7.82], [7.251, 0.693, 5.206], [8.292, 5.351, 11.568], [0.529, 8.757, 7.44], [6.011, 10.358, 12.094], [0.458, 9.596, 8.812], [3.5, 6.407, 6.393], [5.237, 7.74, 11.22], [6.832, 5.11, 6.683], [0.654, 3.058, 7.864], [5.507, 4.121, 6.551], [7.109, 0.11, 9.594], [8.483, -0.015, 10.456], [8.113, 5.793, 9.023], [6.113, 8.684, 7.825], [2.762, 1.587, 9.405], [4.873, 4.058, 9.584], [7.295, 5.869, 10.384], [4.323, 5.068, 5.936], [9.319, 1.234, 11.02], [1.011, 8.094, 11.32], [2.706, 4.443, 12.502], [5.189, 3.599, 8.059], [1.773, 1.722, 8.016], [5.562, 2.706, 5.679], [6.742, 7.325, 10.749], [8.28, 10.356, 7.409], [5.975, 0.868, 13.352], [6.818, 10.139, 8.092], [4.544, 0.043, 5.289], [3.806, 1.548, 10.624], [1.79, 3.07, 12.149], [5.409, 8.854, 12.392], [9.503, 9.489, 9.681], [5.759, 1.071, 5.843], [3.595, 9.379, 7.44], [3.54, 4.959, 10.029], [6.117, 4.832, 10.229], [9.48, 6.137, 7.062], [2.908, 1.882, 11.96], [8.721, 3.647, 7.413], [3.735, 7.748, 5.431], [1.387, 8.749, 9.859], [0.486, 8.895, 5.806], [8.668, 7.174, 13.581], [0.857, 9.255, 12.407], [1.92, 6.02, 6.61], [4.563, 8.34, 8.244], [8.413, 2.032, 13.458], [1.916, 9.595, 5.361], [2.602, 1.602, 6.732], [0.292, 7.362, 5.236], [3.192, 5.659, 11.508], [6.957, 1.968, 14.212], [8.717, 0.44, 5.937], [3.476, 9.358, 5.811], [0.119, 4.393, 5.654], [10.071, 3.192, 6.648], [9.398, 6.254, 12.494], [9.642, 1.796, 5.936], [0.574, 0.648, 8.436], [2.126, 6.873, 11.465], [4.822, 0.339, 11.049], [0.734, 2.366, 13.214], [8.234, 5.179, 7.55], [7.643, 10.043, 11.847], [5.866, 0.78, 7.439], [7.328, 5.579, 22.092], [5.687, 5.719, 18.137], [5.58, 6.692, 21.801], [9.123, 7.966, 15.321], [7.327, 4.206, 23.564], [5.624, 4.082, 19.426], [2.081, 2.915, 23.192], [9.448, 7.648, 18.772], [3.83, 4.206, 23.563], [7.43, 5.396, 19.988], [9.08, 8.166, 23.188], [3.771, 1.681, 17.796], [2.082, 9.421, 21.606], [2.151, 0.125, 17.882], [7.54, 6.61, 18.262], [10.806, 2.653, 19.931], [3.828, 5.579, 22.09], [3.829, 9.456, 23.564], [10.83, 0.332, 22.088], [10.829, 4.209, 23.565], [3.83, 1.765, 23.619], [7.33, 7.015, 23.617], [2.287, 9.381, 19.4], [2.081, 4.17, 21.608], [10.825, 6.372, 18.018], [5.493, 3.08, 17.589], [10.573, 6.93, 16.114], [1.854, 2.59, 17.923], [9.034, 5.233, 17.887], [9.078, 4.17, 21.61], [9.08, 2.915, 23.192], [4.045, 6.102, 16.177], [10.83, 1.767, 23.616], [3.829, 7.015, 23.615], [5.58, 1.444, 21.802], [10.83, 7.018, 23.616], [9.565, 9.781, 14.887], [3.651, 2.296, 15.899], [1.81, 7.65, 18.542], [9.078, 9.42, 21.604], [7.318, 0.2, 19.941], [10.878, -0.186, 19.894], [7.116, 1.378, 15.676], [3.802, 0.114, 20.02], [9.079, 6.695, 21.801], [3.76, 5.389, 19.892], [10.824, 5.271, 19.893], [9.08, 3.888, 19.466], [4.169, 8.319, 18.799], [7.066, 8.296, 19.233], [10.823, 1.346, 18.388], [7.329, 0.33, 22.092], [7.289, 2.928, 19.49], [3.864, 2.877, 19.492], [10.829, 9.458, 23.558], [2.081, 8.165, 23.188], [5.579, 9.417, 21.607], [2.081, 1.447, 21.801], [8.89, 9.4, 19.493], [2.031, 3.895, 19.501], [5.58, 4.168, 21.606], [7.33, 1.765, 23.618], [7.33, 9.456, 23.563], [5.58, 8.163, 23.191], [7.526, 7.49, 16.422], [9.079, 1.446, 21.801], [3.829, 0.33, 22.092], [3.644, 6.469, 18.102], [2.079, 6.695, 21.8], [5.552, 9.644, 19.462], [10.828, 5.581, 22.092], [5.58, 2.914, 23.19], [0.858, 5.297, 9.245], [2.03, 5.172, 17.883], [5.378, 0.34, 17.884], [0.401, 4.044, 15.406], [0.824, 3.456, 10.932], [9.36, 2.615, 17.833], [5.238, 8.136, 15.371], [9.385, 3.274, 11.955], [10.025, 0.335, 13.163], [3.26, 0.514, 14.279], [4.552, 6.449, 11.953], [4.894, 4.036, 15.748], [9.178, 0.032, 17.928], [6.208, 3.405, 14.221], [7.385, 1.492, 17.743], [10.183, 5.017, 13.125]]}, "notes_on_the_results": {"known_limit": "Where our DFT code holds a lanthanide's 4f shell in the core, it uses pslibrary's PAW files with an added f projector. That projector was set by agreement with VASP, so a repeat in VASP isn't wholly independent. "}, "run_times": ["melt and quench of 2 cells with the learned potential PET-MAD, 64 runs (160 atoms): 2,707 to 10,926 s each on 4 vCPUs (AMD EPYC, Intel Xeon).", "r²SCAN relaxation in our DFT code, 126 runs (160 atoms): 123 to 1,698 s each on 16 vCPUs (AMD EPYC, Intel Xeon).", "HSE06 single point in our DFT code, 4 runs (160 atoms): 469 to 783 s each on 16 vCPUs (AMD EPYC, Intel Xeon)."]}